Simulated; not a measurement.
{"formula": "Ba4Te3Se", "space_group": "Pmmm", "property": "electric field gradients and quadrupole couplings", "method": {"name": "r²SCAN+rVV10", "program": "dft", "known_error": "In our tests on 74 crystals, 83 quadrupole couplings of various elements lay typically 10% from the measured ones, and within 25% four times in five, though small ones can be far off."}, "notes": ["The gradients are for atoms at rest. Vzz is the tensor's principal value of largest size. A coupling is the size of eQVzz/h, for the isotope's tabulated quadrupole moment Q (Stone, IAEA, INDC(NDS)-0833, 2021). A site's number counts its element's sites in the structure's order.", "Spin–orbit coupling is left out, which can move the gradients at and beside Te. In our tests it moved some heavy elements' by next to nothing, and Bi's in Bi₂Se₃ by over half.", "The remaining notes are on the crystal's structure and ground state.", "The gap in r²SCAN+rVV10 is typically 20 to 30% too narrow, by our tests.", "With spin–orbit coupling a gap in r²SCAN+rVV10 is usually too narrow, so it needn't be nearer the real one than the gap without."], "caution": "Some of these results are doubtful; see the notes after them.", "structure": {"cell": {"a": 4.881, "b": 6.93, "c": 9.795}, "sites": [["Ba", "1a", 0, 0, 0], ["Ba", "1c", 0, 0, 0.5], ["Ba", "2t", 0.5, 0.5, 0.2628], ["Te", "1e", 0, 0.5, 0], ["Te", "2s", 0.5, 0, 0.2519], ["Se", "1g", 0, 0.5, 0.5]], "relaxed_in": "r²SCAN+rVV10", "starting_structure": "a calculated one from the Open Quantum Materials Database"}, "values": {"sites": {"Ba1": {"Vzz_1e21_V_per_m2": -1.14, "asymmetry": 0.34, "Vzz_axis": "along b (towards a neighbouring Te)", "isotope": "137Ba", "quadrupole_coupling_size_MHz": 6.52, "highest_NQR_line_MHz": 3.32}, "Ba2": {"Vzz_1e21_V_per_m2": 3.61, "asymmetry": 0.02, "Vzz_axis": "along b (towards a neighbouring Se)", "isotope": "137Ba", "quadrupole_coupling_size_MHz": 20.6, "highest_NQR_line_MHz": 10.3}, "Ba3": {"Vzz_1e21_V_per_m2": -0.78, "asymmetry": 0.5, "Vzz_axis": "along b (towards a neighbouring Te)", "isotope": "137Ba", "quadrupole_coupling_size_MHz": 4.45, "highest_NQR_line_MHz": 2.32}, "Te1": {"Vzz_1e21_V_per_m2": 2.09, "asymmetry": 0.82}, "Te2": {"Vzz_1e21_V_per_m2": 0.28, "asymmetry": 0.98}, "Se": {"Vzz_1e21_V_per_m2": 1.56, "asymmetry": 0.83}}}, "ground_state": {"method": "r²SCAN+rVV10", "program": "dft", "energy_above_hull_meV_per_atom": 17, "magnetic_order": "none"}, "notes_on_the_results": {"notes": ["Where the asymmetry is near 1, Vzz's sign and axis say little."]}, "run_times": {"this_property": ["r²SCAN+rVV10 single point with electric field gradients (8 atoms, 120 k-points): 20 s on 4 vCPUs (AMD EPYC)."]}}